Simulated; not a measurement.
{"material": "amorphous La₀.₆Si₀.₄O₁.₇ on 4H-SiC", "family": "amorphous insulators on GaN and silicon carbide", "design": {"channel": "4H-SiC", "host": "La", "guest": "Si", "share": 0.4, "nitrogen": 0}, "what": "one periodic stack of amorphous La₀.₆Si₀.₄O₁.₇ and 4H-SiC(0001), with two interfaces", "formula": "La20C120H24O68Si133", "method": "Quenched from the melt with the learned potential PET-MAD, and partly relaxed in r²SCAN with the channel's inner planes held. The barriers use this stack's line-up, HSE06 edges for the channel, and dielectric-dependent PBE0 edges for the vibrating glass. The channel is two mirrored halves, whose backs are capped with hydrogen and face each other across a gap.", "check_against_measurements": {"summary": "Barriers for holes were compared with 18 photoemission values from three groups, mostly of simple oxides on GaN. A change of insulator within one group's values was 0.63 eV off, against 1.03 eV for predicting no change, but among the metal oxides alone it was hardly better than predicting no change. Barriers for electrons failed the same check (1.6 eV off, no better than no change), and oxynitrides, the interface's own dipole and the other properties are unchecked.", "properties": {"barrier for holes": {"bar": "missed, with an error in a change of 0.63 eV, where 0.5 was allowed and predicting no change gives 1.03", "least_change_taken_as_resolved": "0.65 eV"}}, "failed": {"barrier for electrons": "an error in a change of 1.63 eV, against a bar of 0.50 and 1.60 for predicting no change"}}, "known_limit": "Against 12 measured cases on GaN and SiC, ten of this method's conduction edges were within about 0.8 eV, as often high as low. MgO's was about 3 eV too low, and that of an oxide of Al and Ti 1.5 eV too high. So a change in the barrier for electrons between insulators was no better than predicting none.", "caveats": ["By our own rule, a cell is partly crystallised if its cations' strongest Bragg peak is over half a perfect crystal's. Glassy ones have 0.15 to 0.4 of it, and some lie between.", "The hybrid's gaps of these glasses can miss those of real films by about 2 eV either way. Silica's is 9.9 eV against a measured 8.9 (Afanas'ev and Stesmans, 2000), and MgO's barriers on GaN are 2.3 eV for holes and 0.1 for electrons, against a measured 1.2 and 2.8 (Supardan and colleagues, 2019)."], "quench_ps": 13.8, "partly_crystallised": false, "strongest_bragg_peak_of_the_cations": 0.377, "barriers_ev": {"electrons": 1.546, "holes": 1.827}, "r2scan_gap_at_one_k_point_ev": 2.92, "largest_force_left_ev_angstrom": 0.201, "structure_from_learned_potential": {"lattice_angstrom": [[9.228, 5.328, 0.0], [-9.228, 5.328, 0.0], [0.0, 0.0, 45.235]], "sites_fractional": [["Si", 0.9964, 0.4974, 0.6059], ["Si", 0.1638, 0.8312, 0.609], ["Si", 0.9961, 0.0021, 0.6058], ["Si", 0.1625, 0.3328, 0.6042], ["Si", 0.3292, 0.6672, 0.6045], ["Si", 0.3307, 0.166, 0.6042], ["Si", 0.4962, 0.4983, 0.6051], ["Si", 0.6608, 0.8318, 0.6056], ["Si", 0.4967, 0.9985, 0.6048], ["Si", 0.66, 0.3341, 0.6065], ["Si", 0.8315, 0.6679, 0.6086], ["Si", 0.8299, 0.1679, 0.6034], ["C", 0.163, 0.6663, 0.5922], ["C", 0.3299, 0.9979, 0.5927], ["C", 0.1634, 0.1657, 0.5916], ["C", 0.3302, 0.5, 0.5924], ["C", 0.4972, 0.8329, 0.591], ["C", 0.4968, 0.3335, 0.5907], ["C", 0.6639, 0.6665, 0.5931], ["C", 0.8282, 0.9978, 0.5918], ["C", 0.6625, 0.168, 0.5926], ["C", 0.8289, 0.4998, 0.5934], ["C", 0.9984, 0.835, 0.5939], ["C", 0.9973, 0.3327, 0.5904], ["Si", 0.1659, 0.667, 0.5504], ["Si", 0.3323, 0.9989, 0.5504], ["Si", 0.1658, 0.166, 0.5498], ["Si", 0.3327, 0.4999, 0.5499], ["Si", 0.4996, 0.8333, 0.5496], ["Si", 0.5, 0.3337, 0.5496], ["Si", 0.6666, 0.6667, 0.5506], ["Si", 0.8324, 0.999, 0.5499], ["Si", 0.6658, 0.1674, 0.55], ["Si", 0.8323, 0.5002, 0.5509], ["Si", 0.9999, 0.8335, 0.5511], ["Si", 0.9998, 0.3336, 0.5494], ["C", 0.1667, 0.5, 0.5364], ["C", 0.3333, 0.8333, 0.5364], ["C", 0.1667, 1.0, 0.5364], ["C", 0.3333, 0.3333, 0.5364], ["C", 0.5, 0.6667, 0.5364], ["C", 0.5, 0.1667, 0.5364], ["C", 0.6667, 0.5, 0.5364], ["C", 0.8333, 0.8333, 0.5364], ["C", 0.6667, 1.0, 0.5364], ["C", 0.8333, 0.3333, 0.5364], ["C", 0.0, 0.6667, 0.5364], ["C", 0.0, 0.1667, 0.5364], ["Si", 0.1667, 0.5, 0.4945], ["Si", 0.3333, 0.8333, 0.4945], ["Si", 0.1667, 1.0, 0.4945], ["Si", 0.3333, 0.3333, 0.4945], ["Si", 0.5, 0.6667, 0.4945], ["Si", 0.5, 0.1667, 0.4945], ["Si", 0.6667, 0.5, 0.4945], ["Si", 0.8333, 0.8333, 0.4945], ["Si", 0.6667, 1.0, 0.4945], ["Si", 0.8333, 0.3333, 0.4945], ["Si", 0.0, 0.6667, 0.4945], ["Si", 0.0, 0.1667, 0.4945], ["C", 0.1667, 0.6667, 0.4806], ["C", 0.3333, 0.0, 0.4806], ["C", 0.1667, 0.1667, 0.4806], ["C", 0.3333, 0.5, 0.4806], ["C", 0.5, 0.8333, 0.4806], ["C", 0.5, 0.3333, 0.4806], ["C", 0.6667, 0.6667, 0.4806], ["C", 0.8333, 0.0, 0.4806], ["C", 0.6667, 0.1667, 0.4806], ["C", 0.8333, 0.5, 0.4806], ["C", 0.0, 0.8333, 0.4806], ["C", 0.0, 0.3333, 0.4806], ["Si", 0.1667, 0.6667, 0.4388], ["Si", 0.3333, 0.0, 0.4388], ["Si", 0.1667, 0.1667, 0.4388], ["Si", 0.3333, 0.5, 0.4388], ["Si", 0.5, 0.8333, 0.4388], ["Si", 0.5, 0.3333, 0.4388], ["Si", 0.6667, 0.6667, 0.4388], ["Si", 0.8333, 0.0, 0.4388], ["Si", 0.6667, 0.1667, 0.4388], ["Si", 0.8333, 0.5, 0.4388], ["Si", 0.0, 0.8333, 0.4388], ["Si", 0.0, 0.3333, 0.4388], ["C", 1.0, 0.5, 0.425], ["C", 0.1667, 0.8333, 0.425], ["C", 0.0, 0.0, 0.425], ["C", 0.1667, 0.3333, 0.425], ["C", 0.3333, 0.6667, 0.425], ["C", 0.3333, 0.1667, 0.425], ["C", 0.5, 0.5, 0.425], ["C", 0.6667, 0.8333, 0.425], ["C", 0.5, 1.0, 0.425], ["C", 0.6667, 0.3333, 0.425], ["C", 0.8333, 0.6667, 0.425], ["C", 0.8333, 0.1667, 0.425], ["Si", 1.0, 0.5, 0.3832], ["Si", 0.1667, 0.8333, 0.3832], ["Si", 0.0, 0.0, 0.3832], ["Si", 0.1667, 0.3333, 0.3832], ["Si", 0.3333, 0.6667, 0.3832], ["Si", 0.3333, 0.1667, 0.3832], ["Si", 0.5, 0.5, 0.3832], ["Si", 0.6667, 0.8333, 0.3832], ["Si", 0.5, 1.0, 0.3832], ["Si", 0.6667, 0.3333, 0.3832], ["Si", 0.8333, 0.6667, 0.3832], ["Si", 0.8333, 0.1667, 0.3832], ["C", 0.1667, 0.6667, 0.3692], ["C", 0.3333, 0.0, 0.3692], ["C", 0.1667, 0.1667, 0.3692], ["C", 0.3333, 0.5, 0.3692], ["C", 0.5, 0.8333, 0.3692], ["C", 0.5, 0.3333, 0.3692], ["C", 0.6667, 0.6667, 0.3692], ["C", 0.8333, 0.0, 0.3692], ["C", 0.6667, 0.1667, 0.3692], ["C", 0.8333, 0.5, 0.3692], ["C", 0.0, 0.8333, 0.3692], ["C", 0.0, 0.3333, 0.3692], ["H", 0.1667, 0.6667, 0.3456], ["H", 0.3333, 0.0, 0.3456], ["H", 0.1667, 0.1667, 0.3456], ["H", 0.3333, 0.5, 0.3456], ["H", 0.5, 0.8333, 0.3456], ["H", 0.5, 0.3333, 0.3456], ["H", 0.6667, 0.6667, 0.3456], ["H", 0.8333, 0.0, 0.3456], ["H", 0.6667, 0.1667, 0.3456], ["H", 0.8333, 0.5, 0.3456], ["H", 0.0, 0.8333, 0.3456], ["H", 0.0, 0.3333, 0.3456], ["Si", 0.9994, 0.5004, 0.0019], ["Si", 0.1676, 0.8345, 0.9963], ["Si", 0.0059, 0.0046, 0.9992], ["Si", 0.1683, 0.3353, 0.0037], ["Si", 0.332, 0.6652, 0.002], ["Si", 0.3372, 0.167, 0.9983], ["Si", 0.5019, 0.4996, 0.9982], ["Si", 0.6719, 0.8312, 0.998], ["Si", 0.5027, 0.0001, 0.0011], ["Si", 0.6688, 0.33, 0.0022], ["Si", 0.8297, 0.6615, 0.9991], ["Si", 0.8354, 0.1646, 0.0018], ["C", 0.1664, 0.6687, 0.0139], ["C", 0.3342, 0.9988, 0.0126], ["C", 0.1717, 0.1689, 0.0139], ["C", 0.3367, 0.5012, 0.0147], ["C", 0.5023, 0.8321, 0.0125], ["C", 0.5023, 0.3333, 0.0131], ["C", 0.6662, 0.6649, 0.0136], ["C", 0.8361, 0.9989, 0.0134], ["C", 0.6683, 0.1639, 0.0155], ["C", 0.8336, 0.4984, 0.0143], ["C", 0.0006, 0.8327, 0.0119], ["C", 0.9994, 0.333, 0.0151], ["Si", 0.1665, 0.6679, 0.0558], ["Si", 0.3329, 0.9996, 0.0551], ["Si", 0.1677, 0.1666, 0.0558], ["Si", 0.3347, 0.5005, 0.0562], ["Si", 0.5006, 0.833, 0.0555], ["Si", 0.5001, 0.3335, 0.0554], ["Si", 0.6666, 0.6665, 0.0552], ["Si", 0.8337, 0.9991, 0.0555], ["Si", 0.6666, 0.166, 0.0567], ["Si", 0.8333, 0.5002, 0.0561], ["Si", 0.0002, 0.8332, 0.0546], ["Si", 0.9995, 0.3331, 0.0566], ["C", 0.1667, 0.5, 0.0695], ["C", 0.3333, 0.8333, 0.0695], ["C", 0.1667, 1.0, 0.0695], ["C", 0.3333, 0.3333, 0.0695], ["C", 0.5, 0.6667, 0.0695], ["C", 0.5, 0.1667, 0.0695], ["C", 0.6667, 0.5, 0.0695], ["C", 0.8333, 0.8333, 0.0695], ["C", 0.6667, 1.0, 0.0695], ["C", 0.8333, 0.3333, 0.0695], ["C", 0.0, 0.6667, 0.0695], ["C", 0.0, 0.1667, 0.0695], ["Si", 0.1667, 0.5, 0.1113], ["Si", 0.3333, 0.8333, 0.1113], ["Si", 0.1667, 1.0, 0.1113], ["Si", 0.3333, 0.3333, 0.1113], ["Si", 0.5, 0.6667, 0.1113], ["Si", 0.5, 0.1667, 0.1113], ["Si", 0.6667, 0.5, 0.1113], ["Si", 0.8333, 0.8333, 0.1113], ["Si", 0.6667, 1.0, 0.1113], ["Si", 0.8333, 0.3333, 0.1113], ["Si", 0.0, 0.6667, 0.1113], ["Si", 0.0, 0.1667, 0.1113], ["C", 0.1667, 0.6667, 0.1253], ["C", 0.3333, 0.0, 0.1253], ["C", 0.1667, 0.1667, 0.1253], ["C", 0.3333, 0.5, 0.1253], ["C", 0.5, 0.8333, 0.1253], ["C", 0.5, 0.3333, 0.1253], ["C", 0.6667, 0.6667, 0.1253], ["C", 0.8333, 0.0, 0.1253], ["C", 0.6667, 0.1667, 0.1253], ["C", 0.8333, 0.5, 0.1253], ["C", 0.0, 0.8333, 0.1253], ["C", 0.0, 0.3333, 0.1253], ["Si", 0.1667, 0.6667, 0.167], ["Si", 0.3333, 0.0, 0.167], ["Si", 0.1667, 0.1667, 0.167], ["Si", 0.3333, 0.5, 0.167], ["Si", 0.5, 0.8333, 0.167], ["Si", 0.5, 0.3333, 0.167], ["Si", 0.6667, 0.6667, 0.167], ["Si", 0.8333, 0.0, 0.167], ["Si", 0.6667, 0.1667, 0.167], ["Si", 0.8333, 0.5, 0.167], ["Si", 0.0, 0.8333, 0.167], ["Si", 0.0, 0.3333, 0.167], ["C", 1.0, 0.5, 0.1808], ["C", 0.1667, 0.8333, 0.1808], ["C", 0.0, 0.0, 0.1808], ["C", 0.1667, 0.3333, 0.1808], ["C", 0.3333, 0.6667, 0.1808], ["C", 0.3333, 0.1667, 0.1808], ["C", 0.5, 0.5, 0.1808], ["C", 0.6667, 0.8333, 0.1808], ["C", 0.5, 1.0, 0.1808], ["C", 0.6667, 0.3333, 0.1808], ["C", 0.8333, 0.6667, 0.1808], ["C", 0.8333, 0.1667, 0.1808], ["Si", 1.0, 0.5, 0.2226], ["Si", 0.1667, 0.8333, 0.2226], ["Si", 0.0, 0.0, 0.2226], ["Si", 0.1667, 0.3333, 0.2226], ["Si", 0.3333, 0.6667, 0.2226], ["Si", 0.3333, 0.1667, 0.2226], ["Si", 0.5, 0.5, 0.2226], ["Si", 0.6667, 0.8333, 0.2226], ["Si", 0.5, 1.0, 0.2226], ["Si", 0.6667, 0.3333, 0.2226], ["Si", 0.8333, 0.6667, 0.2226], ["Si", 0.8333, 0.1667, 0.2226], ["C", 0.1667, 0.6667, 0.2366], ["C", 0.3333, 0.0, 0.2366], ["C", 0.1667, 0.1667, 0.2366], ["C", 0.3333, 0.5, 0.2366], ["C", 0.5, 0.8333, 0.2366], ["C", 0.5, 0.3333, 0.2366], ["C", 0.6667, 0.6667, 0.2366], ["C", 0.8333, 0.0, 0.2366], ["C", 0.6667, 0.1667, 0.2366], ["C", 0.8333, 0.5, 0.2366], ["C", 0.0, 0.8333, 0.2366], ["C", 0.0, 0.3333, 0.2366], ["H", 0.1667, 0.6667, 0.2602], ["H", 0.3333, 0.0, 0.2602], ["H", 0.1667, 0.1667, 0.2602], ["H", 0.3333, 0.5, 0.2602], ["H", 0.5, 0.8333, 0.2602], ["H", 0.5, 0.3333, 0.2602], ["H", 0.6667, 0.6667, 0.2602], ["H", 0.8333, 0.0, 0.2602], ["H", 0.6667, 0.1667, 0.2602], ["H", 0.8333, 0.5, 0.2602], ["H", 0.0, 0.8333, 0.2602], ["H", 0.0, 0.3333, 0.2602], ["O", 0.9986, 0.4872, 0.6411], ["O", 0.5681, 0.0339, 0.8209], ["O", 0.2436, 0.0285, 0.8372], ["La", 0.3856, 0.2951, 0.8583], ["Si", 0.9903, 0.1846, 0.6531], ["La", 0.2543, 0.3288, 0.7168], ["Si", 0.5518, 0.9585, 0.7887], ["O", 0.2697, 0.914, 0.7208], ["O", 0.4921, 0.5774, 0.8386], ["O", 0.2098, 0.5609, 0.8617], ["O", 0.4883, 0.3039, 0.8096], ["O", 0.4599, 0.5705, 0.7427], ["O", 0.4702, 0.8535, 0.895], ["O", 0.4862, 0.4906, 0.899], ["O", 0.461, 0.8378, 0.6897], ["O", 0.163, 0.4849, 0.9187], ["Si", 0.4901, 0.8279, 0.6556], ["La", 0.912, 0.8252, 0.9305], ["O", 0.0138, 0.4985, 0.965], ["O", 0.3073, 0.6432, 0.9649], ["O", 0.9526, 0.1491, 0.796], ["La", 0.3134, 0.0846, 0.7851], ["O", 0.8148, 0.6381, 0.9638], ["La", 0.8652, 0.8275, 0.6837], ["O", 0.1528, 0.8162, 0.8801], ["La", 0.7151, 0.307, 0.8249], ["Si", 0.4801, 0.3307, 0.6551], ["O", 0.7153, 0.7896, 0.723], ["La", 0.4188, 0.4766, 0.7927], ["O", 0.7252, 0.8036, 0.8999], ["Si", 0.8523, 0.1692, 0.7724], ["O", 0.7084, 0.0006, 0.7732], ["O", 0.0866, 0.0096, 0.7071], ["O", 0.9145, 0.5471, 0.8066], ["La", 0.7991, 0.0303, 0.8798], ["O", 0.918, 0.4125, 0.7088], ["Si", 0.6388, 0.6422, 0.7419], ["O", 0.9876, 0.0321, 0.643], ["O", 0.1269, 0.6584, 0.7668], ["Si", 0.1573, 0.4978, 0.9533], ["O", 0.1964, 0.321, 0.838], ["O", 0.6247, 0.3239, 0.6431], ["La", 0.871, 0.9013, 0.7972], ["O", 0.7329, 0.8809, 0.8408], ["Si", 0.1097, 0.8972, 0.7274], ["La", 0.617, 0.4067, 0.922], ["La", 0.3544, 0.9654, 0.9196], ["O", 0.8303, 0.6781, 0.644], ["O", 0.8419, 0.6032, 0.9022], ["La", 0.1944, 0.2138, 0.9293], ["O", 0.9651, 0.8154, 0.8391], ["O", 0.6766, 0.3069, 0.9657], ["O", 0.4998, 0.9787, 0.6417], ["O", 0.795, 0.2828, 0.7767], ["La", 0.5012, 0.6833, 0.9259], ["O", 0.4867, 0.4758, 0.6417], ["O", 0.7042, 0.1424, 0.7031], ["O", 0.3662, 0.1717, 0.9029], ["O", 0.2945, 0.2685, 0.7609], ["Si", 0.0878, 0.6194, 0.8012], ["O", 0.3391, 0.1664, 0.9624], ["O", 0.167, 0.8252, 0.6444], ["O", 0.8437, 0.1714, 0.6396], ["Si", 0.6809, 0.1649, 0.9514], ["La", 0.3547, 0.7316, 0.7396], ["O", 0.3446, 0.182, 0.6404], ["O", 0.1768, 0.7615, 0.8236], ["O", 0.9524, 0.3455, 0.8533], ["La", 0.0173, 0.5498, 0.8893], ["O", 0.9296, 0.2041, 0.7399], ["O", 0.174, 0.8383, 0.96], ["O", 0.3487, 0.6849, 0.6413], ["La", 0.4762, 0.0781, 0.6927], ["La", 0.1094, 0.6262, 0.6792], ["O", 0.1613, 0.3567, 0.9671], ["O", 0.6446, 0.3897, 0.8645], ["O", 0.0795, 0.9144, 0.7625], ["O", 0.9829, 0.2088, 0.6879], ["O", 0.8228, 0.167, 0.9649], ["Si", 0.1207, 0.4172, 0.8405], ["O", 0.5298, 0.0205, 0.9639], ["O", 0.6783, 0.8278, 0.9622], ["O", 0.0009, 0.0616, 0.9013], ["Si", 0.1318, 0.8617, 0.8463], ["O", 0.1437, 0.3158, 0.6408], ["O", 0.021, 0.0257, 0.9635], ["Si", 0.8734, 0.2439, 0.7093], ["O", 0.6863, 0.6658, 0.7774], ["O", 0.992, 0.7324, 0.7142], ["La", 0.4328, 0.7628, 0.8457], ["O", 0.679, 0.5251, 0.7292], ["O", 0.2246, 0.5328, 0.7106], ["La", 0.718, 0.6527, 0.8602], ["O", 0.4488, 0.3011, 0.6897], ["O", 0.4634, 0.9998, 0.7653], ["O", 0.6382, 0.8309, 0.6431], ["O", 0.4937, 0.4951, 0.9622], ["O", 0.6684, 0.1749, 0.9166], ["La", 0.867, 0.5197, 0.7495], ["O", 0.4614, 0.7809, 0.7917], ["O", 0.1417, 0.5003, 0.808]]}, "structure_after_r2scan": {"lattice_angstrom": [[9.228, 5.328, 0.0], [-9.228, 5.328, 0.0], [0.0, 0.0, 45.235]], "sites_fractional": [["Si", 0.9982, 0.4977, 0.6062], ["Si", 0.1647, 0.8304, 0.6089], ["Si", 0.9976, 0.002, 0.6063], ["Si", 0.1641, 0.3328, 0.6038], ["Si", 0.3309, 0.6674, 0.6042], ["Si", 0.3316, 0.1664, 0.6045], ["Si", 0.4979, 0.4971, 0.6057], ["Si", 0.662, 0.8319, 0.6058], ["Si", 0.4983, 0.0001, 0.6048], ["Si", 0.6622, 0.3337, 0.6062], ["Si", 0.8325, 0.6687, 0.6085], ["Si", 0.832, 0.1679, 0.604], ["C", 0.1644, 0.6659, 0.592], ["C", 0.331, 0.9985, 0.5927], ["C", 0.1645, 0.1653, 0.5915], ["C", 0.3324, 0.5002, 0.5924], ["C", 0.4985, 0.8338, 0.5909], ["C", 0.4982, 0.3332, 0.5906], ["C", 0.6642, 0.6662, 0.5932], ["C", 0.8294, 0.9977, 0.592], ["C", 0.6649, 0.168, 0.5925], ["C", 0.8308, 0.5004, 0.5934], ["C", 0.9996, 0.8353, 0.5938], ["C", 0.9982, 0.3329, 0.5904], ["Si", 0.166, 0.6667, 0.5505], ["Si", 0.3324, 0.9991, 0.5506], ["Si", 0.166, 0.1657, 0.5499], ["Si", 0.3331, 0.4999, 0.5501], ["Si", 0.4998, 0.8334, 0.5497], ["Si", 0.5001, 0.3336, 0.5497], ["Si", 0.6664, 0.6665, 0.5508], ["Si", 0.8325, 0.9988, 0.5502], ["Si", 0.6664, 0.1673, 0.5502], ["Si", 0.8327, 0.5003, 0.551], ["Si", 0.0002, 0.8338, 0.5512], ["Si", 0.9997, 0.3335, 0.5496], ["C", 0.1667, 0.5, 0.5364], ["C", 0.3333, 0.8333, 0.5364], ["C", 0.1667, 1.0, 0.5364], ["C", 0.3333, 0.3333, 0.5364], ["C", 0.5, 0.6667, 0.5364], ["C", 0.5, 0.1667, 0.5364], ["C", 0.6667, 0.5, 0.5364], ["C", 0.8333, 0.8333, 0.5364], ["C", 0.6667, 1.0, 0.5364], ["C", 0.8333, 0.3333, 0.5364], ["C", 0.0, 0.6667, 0.5364], ["C", 0.0, 0.1667, 0.5364], ["Si", 0.1667, 0.5, 0.4945], ["Si", 0.3333, 0.8333, 0.4945], ["Si", 0.1667, 1.0, 0.4945], ["Si", 0.3333, 0.3333, 0.4945], ["Si", 0.5, 0.6667, 0.4945], ["Si", 0.5, 0.1667, 0.4945], ["Si", 0.6667, 0.5, 0.4945], ["Si", 0.8333, 0.8333, 0.4945], ["Si", 0.6667, 1.0, 0.4945], ["Si", 0.8333, 0.3333, 0.4945], ["Si", 0.0, 0.6667, 0.4945], ["Si", 0.0, 0.1667, 0.4945], ["C", 0.1667, 0.6667, 0.4806], ["C", 0.3333, 0.0, 0.4806], ["C", 0.1667, 0.1667, 0.4806], ["C", 0.3333, 0.5, 0.4806], ["C", 0.5, 0.8333, 0.4806], ["C", 0.5, 0.3333, 0.4806], ["C", 0.6667, 0.6667, 0.4806], ["C", 0.8333, 0.0, 0.4806], ["C", 0.6667, 0.1667, 0.4806], ["C", 0.8333, 0.5, 0.4806], ["C", 0.0, 0.8333, 0.4806], ["C", 0.0, 0.3333, 0.4806], ["Si", 0.1667, 0.6667, 0.4388], ["Si", 0.3333, 0.0, 0.4388], ["Si", 0.1667, 0.1667, 0.4388], ["Si", 0.3333, 0.5, 0.4388], ["Si", 0.5, 0.8333, 0.4388], ["Si", 0.5, 0.3333, 0.4388], ["Si", 0.6667, 0.6667, 0.4388], ["Si", 0.8333, 0.0, 0.4388], ["Si", 0.6667, 0.1667, 0.4388], ["Si", 0.8333, 0.5, 0.4388], ["Si", 0.0, 0.8333, 0.4388], ["Si", 0.0, 0.3333, 0.4388], ["C", 1.0, 0.5, 0.425], ["C", 0.1667, 0.8333, 0.425], ["C", 0.0, 0.0, 0.425], ["C", 0.1667, 0.3333, 0.425], ["C", 0.3333, 0.6667, 0.425], ["C", 0.3333, 0.1667, 0.425], ["C", 0.5, 0.5, 0.425], ["C", 0.6667, 0.8333, 0.425], ["C", 0.5, 1.0, 0.425], ["C", 0.6667, 0.3333, 0.425], ["C", 0.8333, 0.6667, 0.425], ["C", 0.8333, 0.1667, 0.425], ["Si", 1.0, 0.5, 0.3832], ["Si", 0.1667, 0.8333, 0.3832], ["Si", 0.0, 0.0, 0.3832], ["Si", 0.1667, 0.3333, 0.3832], ["Si", 0.3333, 0.6667, 0.3832], ["Si", 0.3333, 0.1667, 0.3832], ["Si", 0.5, 0.5, 0.3832], ["Si", 0.6667, 0.8333, 0.3832], ["Si", 0.5, 1.0, 0.3832], ["Si", 0.6667, 0.3333, 0.3832], ["Si", 0.8333, 0.6667, 0.3832], ["Si", 0.8333, 0.1667, 0.3832], ["C", 0.1667, 0.6667, 0.3692], ["C", 0.3333, 0.0, 0.3692], ["C", 0.1667, 0.1667, 0.3692], ["C", 0.3333, 0.5, 0.3692], ["C", 0.5, 0.8333, 0.3692], ["C", 0.5, 0.3333, 0.3692], ["C", 0.6667, 0.6667, 0.3692], ["C", 0.8333, 0.0, 0.3692], ["C", 0.6667, 0.1667, 0.3692], ["C", 0.8333, 0.5, 0.3692], ["C", 0.0, 0.8333, 0.3692], ["C", 0.0, 0.3333, 0.3692], ["H", 0.1667, 0.6667, 0.3456], ["H", 0.3333, 0.0, 0.3456], ["H", 0.1667, 0.1667, 0.3456], ["H", 0.3333, 0.5, 0.3456], ["H", 0.5, 0.8333, 0.3456], ["H", 0.5, 0.3333, 0.3456], ["H", 0.6667, 0.6667, 0.3456], ["H", 0.8333, 0.0, 0.3456], ["H", 0.6667, 0.1667, 0.3456], ["H", 0.8333, 0.5, 0.3456], ["H", 0.0, 0.8333, 0.3456], ["H", 0.0, 0.3333, 0.3456], ["Si", 0.001, 0.4999, 0.0015], ["Si", 0.1693, 0.8344, 0.9964], ["Si", 0.0043, 0.0029, 0.9988], ["Si", 0.1682, 0.334, 0.003], ["Si", 0.3331, 0.6652, 0.0018], ["Si", 0.3367, 0.1668, 0.9987], ["Si", 0.5026, 0.4992, 0.9984], ["Si", 0.667, 0.8305, 0.9978], ["Si", 0.5021, 0.0002, 0.0016], ["Si", 0.6684, 0.3301, 0.0025], ["Si", 0.8304, 0.6631, 0.9984], ["Si", 0.8357, 0.1644, 0.0019], ["C", 0.1673, 0.6681, 0.0138], ["C", 0.3341, 0.9989, 0.0129], ["C", 0.1704, 0.168, 0.0139], ["C", 0.3366, 0.5004, 0.0145], ["C", 0.5005, 0.8324, 0.0132], ["C", 0.5024, 0.3331, 0.0135], ["C", 0.667, 0.6657, 0.0133], ["C", 0.8345, 0.9976, 0.0132], ["C", 0.6686, 0.1645, 0.0156], ["C", 0.8345, 0.499, 0.0137], ["C", 0.0011, 0.832, 0.0118], ["C", 0.0, 0.3325, 0.015], ["Si", 0.1666, 0.6677, 0.0556], ["Si", 0.3327, 0.9994, 0.0551], ["Si", 0.1674, 0.1666, 0.0556], ["Si", 0.3347, 0.5003, 0.056], ["Si", 0.5001, 0.8329, 0.0555], ["Si", 0.5002, 0.3335, 0.0554], ["Si", 0.6668, 0.6667, 0.0549], ["Si", 0.8333, 0.9987, 0.0552], ["Si", 0.6666, 0.166, 0.0566], ["Si", 0.8336, 0.5004, 0.0557], ["Si", 0.0001, 0.8329, 0.0544], ["Si", 0.9996, 0.3329, 0.0564], ["C", 0.1667, 0.5, 0.0695], ["C", 0.3333, 0.8333, 0.0695], ["C", 0.1667, 1.0, 0.0695], ["C", 0.3333, 0.3333, 0.0695], ["C", 0.5, 0.6667, 0.0695], ["C", 0.5, 0.1667, 0.0695], ["C", 0.6667, 0.5, 0.0695], ["C", 0.8333, 0.8333, 0.0695], ["C", 0.6667, 1.0, 0.0695], ["C", 0.8333, 0.3333, 0.0695], ["C", 0.0, 0.6667, 0.0695], ["C", 0.0, 0.1667, 0.0695], ["Si", 0.1667, 0.5, 0.1113], ["Si", 0.3333, 0.8333, 0.1113], ["Si", 0.1667, 1.0, 0.1113], ["Si", 0.3333, 0.3333, 0.1113], ["Si", 0.5, 0.6667, 0.1113], ["Si", 0.5, 0.1667, 0.1113], ["Si", 0.6667, 0.5, 0.1113], ["Si", 0.8333, 0.8333, 0.1113], ["Si", 0.6667, 1.0, 0.1113], ["Si", 0.8333, 0.3333, 0.1113], ["Si", 0.0, 0.6667, 0.1113], ["Si", 0.0, 0.1667, 0.1113], ["C", 0.1667, 0.6667, 0.1253], ["C", 0.3333, 0.0, 0.1253], ["C", 0.1667, 0.1667, 0.1253], ["C", 0.3333, 0.5, 0.1253], ["C", 0.5, 0.8333, 0.1253], ["C", 0.5, 0.3333, 0.1253], ["C", 0.6667, 0.6667, 0.1253], ["C", 0.8333, 0.0, 0.1253], ["C", 0.6667, 0.1667, 0.1253], ["C", 0.8333, 0.5, 0.1253], ["C", 0.0, 0.8333, 0.1253], ["C", 0.0, 0.3333, 0.1253], ["Si", 0.1667, 0.6667, 0.167], ["Si", 0.3333, 0.0, 0.167], ["Si", 0.1667, 0.1667, 0.167], ["Si", 0.3333, 0.5, 0.167], ["Si", 0.5, 0.8333, 0.167], ["Si", 0.5, 0.3333, 0.167], ["Si", 0.6667, 0.6667, 0.167], ["Si", 0.8333, 0.0, 0.167], ["Si", 0.6667, 0.1667, 0.167], ["Si", 0.8333, 0.5, 0.167], ["Si", 0.0, 0.8333, 0.167], ["Si", 0.0, 0.3333, 0.167], ["C", 1.0, 0.5, 0.1808], ["C", 0.1667, 0.8333, 0.1808], ["C", 0.0, 0.0, 0.1808], ["C", 0.1667, 0.3333, 0.1808], ["C", 0.3333, 0.6667, 0.1808], ["C", 0.3333, 0.1667, 0.1808], ["C", 0.5, 0.5, 0.1808], ["C", 0.6667, 0.8333, 0.1808], ["C", 0.5, 1.0, 0.1808], ["C", 0.6667, 0.3333, 0.1808], ["C", 0.8333, 0.6667, 0.1808], ["C", 0.8333, 0.1667, 0.1808], ["Si", 1.0, 0.5, 0.2226], ["Si", 0.1667, 0.8333, 0.2226], ["Si", 0.0, 0.0, 0.2226], ["Si", 0.1667, 0.3333, 0.2226], ["Si", 0.3333, 0.6667, 0.2226], ["Si", 0.3333, 0.1667, 0.2226], ["Si", 0.5, 0.5, 0.2226], ["Si", 0.6667, 0.8333, 0.2226], ["Si", 0.5, 1.0, 0.2226], ["Si", 0.6667, 0.3333, 0.2226], ["Si", 0.8333, 0.6667, 0.2226], ["Si", 0.8333, 0.1667, 0.2226], ["C", 0.1667, 0.6667, 0.2366], ["C", 0.3333, 0.0, 0.2366], ["C", 0.1667, 0.1667, 0.2366], ["C", 0.3333, 0.5, 0.2366], ["C", 0.5, 0.8333, 0.2366], ["C", 0.5, 0.3333, 0.2366], ["C", 0.6667, 0.6667, 0.2366], ["C", 0.8333, 0.0, 0.2366], ["C", 0.6667, 0.1667, 0.2366], ["C", 0.8333, 0.5, 0.2366], ["C", 0.0, 0.8333, 0.2366], ["C", 0.0, 0.3333, 0.2366], ["H", 0.1667, 0.6667, 0.2602], ["H", 0.3333, 0.0, 0.2602], ["H", 0.1667, 0.1667, 0.2602], ["H", 0.3333, 0.5, 0.2602], ["H", 0.5, 0.8333, 0.2602], ["H", 0.5, 0.3333, 0.2602], ["H", 0.6667, 0.6667, 0.2602], ["H", 0.8333, 0.0, 0.2602], ["H", 0.6667, 0.1667, 0.2602], ["H", 0.8333, 0.5, 0.2602], ["H", 0.0, 0.8333, 0.2602], ["H", 0.0, 0.3333, 0.2602], ["O", 0.0032, 0.4883, 0.6414], ["O", 0.5924, 0.044, 0.8115], ["O", 0.2848, 0.0356, 0.8346], ["La", 0.4268, 0.2882, 0.8581], ["Si", 0.9967, 0.1855, 0.6533], ["La", 0.2585, 0.3036, 0.718], ["Si", 0.5972, 0.9665, 0.7808], ["O", 0.2976, 0.9964, 0.7266], ["O", 0.5448, 0.5848, 0.8374], ["O", 0.266, 0.5659, 0.8604], ["O", 0.5344, 0.3007, 0.8073], ["O", 0.4854, 0.5375, 0.7432], ["O", 0.52, 0.8607, 0.8923], ["O", 0.4736, 0.4446, 0.9023], ["O", 0.4576, 0.8411, 0.6889], ["O", 0.1784, 0.492, 0.9181], ["Si", 0.4923, 0.8334, 0.6549], ["La", 0.9697, 0.8323, 0.9298], ["O", 0.019, 0.4974, 0.9647], ["O", 0.3122, 0.6433, 0.9645], ["O", 0.9919, 0.1701, 0.7968], ["La", 0.3542, 0.0718, 0.7818], ["O", 0.8195, 0.6444, 0.9626], ["La", 0.8573, 0.8076, 0.6858], ["O", 0.1907, 0.8225, 0.8776], ["La", 0.7546, 0.3083, 0.8226], ["Si", 0.4859, 0.3264, 0.6554], ["O", 0.6791, 0.7866, 0.7226], ["La", 0.45, 0.4565, 0.7927], ["O", 0.7429, 0.7695, 0.9026], ["Si", 0.9014, 0.1939, 0.7715], ["O", 0.7637, 0.0225, 0.7694], ["O", 0.0627, 0.0116, 0.7107], ["O", 0.9633, 0.5552, 0.8068], ["La", 0.8009, 0.0084, 0.8878], ["O", 0.9523, 0.4375, 0.7108], ["Si", 0.6622, 0.6455, 0.7396], ["O", 0.9913, 0.0315, 0.6435], ["O", 0.1703, 0.6702, 0.7653], ["Si", 0.1626, 0.4982, 0.9527], ["O", 0.252, 0.3316, 0.8346], ["O", 0.6295, 0.3218, 0.6426], ["La", 0.9076, 0.9217, 0.7973], ["O", 0.7583, 0.8887, 0.8436], ["Si", 0.1224, 0.9216, 0.7289], ["La", 0.667, 0.4405, 0.923], ["La", 0.3837, 0.9597, 0.9166], ["O", 0.8305, 0.681, 0.6438], ["O", 0.891, 0.6086, 0.9022], ["La", 0.2296, 0.2278, 0.9277], ["O", 0.0061, 0.8252, 0.8367], ["O", 0.6766, 0.3078, 0.9657], ["O", 0.5041, 0.9835, 0.6415], ["O", 0.8355, 0.301, 0.7746], ["La", 0.5092, 0.667, 0.925], ["O", 0.4913, 0.4725, 0.6422], ["O", 0.7449, 0.1633, 0.7082], ["O", 0.3621, 0.139, 0.9006], ["O", 0.3165, 0.2484, 0.7627], ["Si", 0.1354, 0.6281, 0.7997], ["O", 0.3408, 0.1683, 0.9631], ["O", 0.1672, 0.8195, 0.6441], ["O", 0.8488, 0.1714, 0.6402], ["Si", 0.6807, 0.1648, 0.952], ["La", 0.4024, 0.7126, 0.736], ["O", 0.3453, 0.184, 0.6406], ["O", 0.2229, 0.7717, 0.8219], ["O", 0.0053, 0.3572, 0.85], ["La", 0.0579, 0.5557, 0.8827], ["O", 0.9914, 0.2413, 0.7404], ["O", 0.1779, 0.8379, 0.9601], ["O", 0.3518, 0.6873, 0.641], ["La", 0.5146, 0.0933, 0.7002], ["La", 0.132, 0.628, 0.678], ["O", 0.1641, 0.3551, 0.9662], ["O", 0.687, 0.3997, 0.8638], ["O", 0.0811, 0.9068, 0.7645], ["O", 0.0048, 0.2251, 0.6875], ["O", 0.8228, 0.1678, 0.9651], ["Si", 0.1741, 0.426, 0.8383], ["O", 0.53, 0.0228, 0.9646], ["O", 0.6544, 0.8243, 0.9623], ["O", 0.0189, 0.0542, 0.9032], ["Si", 0.1732, 0.8703, 0.8438], ["O", 0.1471, 0.3161, 0.6401], ["O", 0.0197, 0.0195, 0.9634], ["Si", 0.9143, 0.2709, 0.7112], ["O", 0.7345, 0.6662, 0.7729], ["O", 0.0433, 0.758, 0.7134], ["La", 0.4847, 0.7707, 0.8407], ["O", 0.743, 0.5822, 0.7191], ["O", 0.2557, 0.5219, 0.7087], ["La", 0.7664, 0.6634, 0.8583], ["O", 0.4642, 0.298, 0.6902], ["O", 0.5091, 0.9939, 0.7546], ["O", 0.6388, 0.8318, 0.6433], ["O", 0.4983, 0.494, 0.9625], ["O", 0.6701, 0.1703, 0.9171], ["La", 0.9117, 0.5632, 0.7503], ["O", 0.52, 0.7915, 0.7867], ["O", 0.1993, 0.5166, 0.8063]]}, "definitions": "The barrier for holes is the channel's valence edge less the insulator's, and that for electrons is the insulator's conduction edge less the channel's. By our own rule, the glass's valence edge passes over one filled level for every 20 anions, which in oxides usually puts it 0.2 to 0.7 eV under the highest, and with nitrogen can put it further. Its conduction edge passes over up to as many empty levels that are spread over fewer than ten atoms.", "run_times": ["r²SCAN and HSE06 on the channel's crystal (8 atoms): 8 s on 16 vCPUs (Intel Xeon).", "melt, quench and vibrations of the glass with PET-MAD, 6 runs (100 atoms): 1,531 to 2,599 s each on 4 vCPUs (AMD EPYC).", "r²SCAN relaxation of the glass in the DFT code, 6 runs (100 atoms): 172 to 604 s each on 16 vCPUs (AMD EPYC, Intel Xeon).", "levels of the glass in the DFT code, once with HSE06 and twice with dielectric-dependent PBE0, 6 runs (100 atoms): 292 to 605 s each on 16 vCPUs (AMD EPYC, Intel Xeon).", "melt and quench of the insulator on the channel with PET-MAD, 10 runs (269 atoms): 635 to 2,319 s each on 16 vCPUs (AMD EPYC, Intel Xeon).", "r²SCAN relaxation of the stack in the DFT code, 10 runs (365 atoms): 213 to 415 s each on 16 vCPUs (AMD EPYC, Intel Xeon)."]}